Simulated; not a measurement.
{"formula": "SrCuSi", "space_group": "P6_3/mmc", "property": "electric field gradients and quadrupole couplings", "method": {"name": "r²SCAN", "program": "dft", "known_error": "In our tests on 74 crystals, 83 quadrupole couplings of various elements lay typically 10% from the measured ones, and within 25% four times in five, though small ones can be far off."}, "notes": ["The gradients are for atoms at rest. Vzz is the tensor's principal value of largest size. A coupling is the size of eQVzz/h, for the isotope's tabulated quadrupole moment Q (Stone, IAEA, INDC(NDS)-0833, 2021)."], "caution": "Some of these results are doubtful; see the notes after them.", "structure": {"cell": {"a": 4.082, "c": 9.402}, "sites": [["Sr", "2a", 0, 0, 0], ["Cu", "2c", "1/3", "2/3", 0.25], ["Si", "2d", "1/3", "2/3", 0.75]], "relaxed_in": "r²SCAN", "starting_structure": "a calculated one from the Materials Project"}, "values": {"sites": {"Sr": {"Vzz_1e21_V_per_m2": -4.08, "asymmetry": 0.0, "isotope": "87Sr", "quadrupole_coupling_size_MHz": 30.1, "highest_NQR_line_MHz": 5.01}, "Cu": {"Vzz_1e21_V_per_m2": 2.3, "asymmetry": 0.0, "Vzz_axis": "along c", "isotope": "63Cu", "quadrupole_coupling_size_MHz": 12.2, "highest_NQR_line_MHz": 6.11}, "Si": {"Vzz_1e21_V_per_m2": -1.95, "asymmetry": 0.0}}}, "ground_state": {"method": "r²SCAN", "program": "dft", "energy_above_hull_meV_per_atom": 31, "magnetic_order": "none"}, "notes_on_the_results": {"notes": ["At Cu, a coarser mesh of k-points changes the gradient by 7%.", "By Löwdin's projections, Cu's d orbitals hold 9.69 electrons, and dxy + dx²−y² − (dxz + dyz)/2 − dz² is −0.11, with z along the axis of Vzz. These counts move charge from anions to cations, so they compare only between sites with like neighbours, and to about 0.03 electron. A positive imbalance makes Vzz more positive, but uneven p orbitals, which aren't counted, often outweigh it.", "At Sr and Si, a coarser mesh of k-points may change the gradient by up to a quarter, or by 0.04 × 10²¹ V/m² where it is small."]}, "run_times": {"this_property": ["r²SCAN single point with electric field gradients (6 atoms, 3,600 k-points): 8 s on 16 vCPUs (AMD EPYC).", "r²SCAN single point with electric field gradients (6 atoms, 1,792 k-points): 14 s on 4 vCPUs (AMD EPYC).", "r²SCAN single point (6 atoms, 864 k-points): 12 s on 4 vCPUs (AMD EPYC).", "Together these used 3.9 vCPU-minutes."]}}